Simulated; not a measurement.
{"formula": "SrYSn6", "space_group": "P4/mmm", "property": "phonon-limited electrical resistivity", "method": {"name": "Harmonic phonons and their coupling to the electrons by linear response in PBEsol, with spin–orbit coupling, and then the Boltzmann equation, whose result our own script scales to the converged plasma energy", "program": "dft", "known_error": "In our tests on 16 heavy metals it gave 0.6 to 1.3 times the measured resistivities, and typically 0.85 times."}, "notes": ["The mesh of phonons stands for a supercell 13 Å wide. The electrons' smearing of 0.4 eV, with which the phonons were calculated, can hide a weak charge-density wave. For the sums over the Fermi surface, the phonons and their coupling were interpolated onto a much denser mesh.", "The resistivity that is given without an axis is the inverse of the conductivity's mean over directions, the mean free path is a mean too, and the plasma energy a root mean square.", "In our tests on 19 superconductors, which were without spin–orbit coupling, λ in PBEsol missed the value inferred from experiment by a factor of 1.4 on average.", "It's in PBEsol since we don't run r²SCAN's linear response with spin–orbit coupling.", "The remaining notes are on the crystal's structure and ground state.", "r²SCAN puts grey tin, the reference for Sn, about 0.1 eV per atom too far below white tin, the metal (against the real difference in Mehl et al., arXiv:2010.07168). So a metal's formation energy can be about 0.1 eV too high for each Sn atom, as our fit to measured intermetallics also finds, with a wide scatter. That changes its energy above the hull only where elemental Sn is a competing phase."], "caution": "Some of these results are doubtful; see the notes after them.", "values": {"resistivity_300K_microohm_cm": 26, "resistivity_by_axis_300K_microohm_cm": {"a": 26, "c": 25}, "resistivity_rise_300K_percent_per_K": 0.34, "resistivity_77K_microohm_cm": 5.6, "resistivity_of_8nm_wire_along_best_of_three_axes_300K_microohm_cm": 41, "current_weighted_mean_free_path_300K_nm": 5.4, "drude_lifetime_300K_fs": 5.6, "electronic_thermal_conductivity_by_wiedemann_franz_300K_W_per_m_K": 29, "plasma_energy_eV": 5.9, "plasma_energy_by_axis_eV": {"a": 5.8, "c": 5.9}, "root_mean_square_fermi_speed_1e6_m_per_s": 0.86, "states_of_both_spins_at_fermi_level_per_eV_per_atom": 0.46, "electron_phonon_coupling_lambda": 0.71, "transport_electron_phonon_coupling": 0.72, "phonon_energy_below_which_half_of_the_transport_coupling_lies_meV": 8.3, "phonon_energy_below_which_half_of_the_resistivity_at_77K_lies_meV": 7.9}, "structure": {"cell": {"a": 4.788, "c": 9.436}, "sites": [["Sr", "1a", 0, 0, 0], ["Y", "1b", 0, 0, 0.5], ["Sn", "1c", 0.5, 0.5, 0], ["Sn", "1d", 0.5, 0.5, 0.5], ["Sn", "4i", 0, 0.5, 0.2574]], "relaxed_in": "r²SCAN", "starting_structure": "a calculated one from the Alexandria database"}, "ground_state": {"method": "r²SCAN", "program": "dft", "energy_above_hull_meV_per_atom": 72, "magnetic_order": "none"}, "notes_on_the_results": {"notes": ["A separate calculation in r²SCAN, without spin–orbit coupling, found an imaginary harmonic phonon, of 3.2i meV. So the crystal may distort, or its softest phonons may depend much on the method or the meshes, and these values may be well off.", "The values aren't for the structure given, but for the one to which it relaxes again in PBEsol without spin–orbit coupling, where its volume is 3.6% smaller.", "In μΩ cm, the resistivity is 1207 times the transport coupling, λ_tr, over the square of the plasma energy in eV, times 0.99 for how fully 300 K excites the phonons, and times 1.02 for the rest: the current favours the states that scatter least, and the bands change within kT of the Fermi level. The rise with temperature and the value at 77 K are by Ziman's formula, which at 77 K lay 10 to 80% above the full Boltzmann equation in our tests.", "The wire is a square one along c, the best of three directions at right angles, whose walls scatter every electron diffusely. Wires in other directions may differ: in our two tests on cubic metals, they gave up to 7% more in NiAl, and about twice as much in ReO₃.", "The mean free path isn't scaled to the converged plasma energy, and its convergence with the mesh for the Fermi surface wasn't checked. With an eighth of the points on the mesh for the Fermi surface, the resistivity comes out within 1%, and changes by up to 2% along single directions, and the wire's differs by 1%. The full mesh's density of states is within 3% of the converged one. The phonons' own mesh wasn't refined. At q = (0, 0, 0.5), q = (0.5, 0, 0.5) and q = (0.5, 0.5, 0.5) in the reciprocal axes of the cell that is given, where a distortion would double the primitive cell, the phonons are merely interpolated, so an instability there could be missed."]}, "run_times": {"this_property": ["PBEsol single point, 2 runs (8 atoms): 5 s (75 k-points) and 17 s (432 k-points) on 4 vCPUs (Intel Xeon).", "PBEsol relaxation (8 atoms, 192 k-points, 5 steps): 16 s on 4 vCPUs (Intel Xeon).", "PBEsol+SOC DFPT electron–phonon coupling with its ground state, Boltzmann resistivity and Eliashberg equations (8 atoms, 216 k-points, 8-point q-mesh, 1,728-point fine k- and q-mesh): 72 min on 60 vCPUs (Intel Xeon).", "Together these used 72 vCPU-hours."]}}